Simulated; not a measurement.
{"formula": "BaZnAsF", "space_group": "P4/nmm", "property": "refractive index and optical absorption", "method": {"name": "r²SCAN by independent particles, moved to HSE06's gap, without excitons, local fields, phonons or spin–orbit coupling", "program": "dft", "known_error": "In our tests on 54 crystals with direct gaps over 1.2 eV, it missed the refractive index measured below the gap by 3% on average, while Abbe numbers were about a quarter too high, and absorption near the edge was often only half the measured."}, "notes": ["The onsets share the error of HSE06's gap. In our tests on 150 semiconductors to which it gave 1 to 4 eV, HSE06 missed the measured gap by 0.3 eV on average, and was up to about 1 eV too narrow in ionic ones."], "caution": "Some of these results are doubtful; see the notes after them.", "values": {"refractive_index_at_long_wavelengths": 2.68, "electronic_permittivity": 7.16, "refractive_index_at_589_nm": 2.98, "refractive_index_at_589_nm_by_polarisation": {"across c": 3.12, "along c": 2.68}, "birefringence_at_long_wavelengths": 0.267, "birefringence_at_589_nm": 0.437, "abbe_number": null, "onset_of_direct_absorption_at_1_per_μm_eV": 2.58, "onset_above_band_gap_eV": 1.57, "onset_of_direct_absorption_at_10_per_μm_eV": 3.02, "direct_absorption_at_589_nm_per_μm": 0.26, "efficiency_of_an_ideal_solar_cell_0.5_μm_thick_by_direct_absorption_percent": 5.2}, "structure": {"origin_choice": 2, "cell": {"a": 4.234, "c": 9.565}, "sites": [["Ba", "2c", 0.25, 0.25, 0.3366], ["Zn", "2a", 0.75, 0.25, 0], ["As", "2c", 0.25, 0.25, 0.8455], ["F", "2b", 0.75, 0.25, 0.5]], "relaxed_in": "r²SCAN", "starting_structure": "a calculated one from the Materials Project"}, "ground_state": {"method": "r²SCAN", "program": "dft", "energy_above_hull_meV_per_atom": 0, "magnetic_order": "none"}, "notes_on_the_results": {"notes": ["Every transition is moved up by 0.42 eV, which makes the least direct gap 1.01 eV, as in HSE06. That is also its band gap.", "The transition across r²SCAN's least direct gap, at Γ, is forbidden or nearly so: its Kane energy 2|p|²/m is under 0.01 eV. The first transition at that point whose mean Kane energy is 1 eV or more lies 1.87 eV higher.", "Direct absorption that is under 1 per μm, but can still matter in a thick piece, begins at the least direct gap of 1.01 eV.", "Some polarisation reaches 1 per μm at 2.56 eV, and at 3.20 eV all of them do, a spread of 0.64 eV. By axis, it is first reached at 2.56 eV across c and 3.20 eV along c.", "Up to 8 eV, the mean ε₂, smoothed, has peaks of 15 at 3.9 eV and 13 at 5.0 eV.", "Light of 589 nm lies above the direct gap, so the index there is the real part of a complex one, which we haven't tested and which can change fast with the wavelength. The mean index rises by 0.3329 from 656 to 486 nm, for an Abbe number of 6.0, which doesn't count, since the crystal absorbs at or near those wavelengths.", "Sunlight (AM1.5G) offers 47.8 mA/cm² above the band gap of 1.01 eV, of which a film 500 nm thick on a mirror, with no reflection at its front, absorbs 8.4. With only the radiative loss of a perfect absorber with that gap, a film's efficiency would be 5.2%.", "Spin–orbit coupling, which is left out, narrows the band gap by 0.09 eV, and may move the onsets by as much.", "The remaining notes are on the crystal's structure and ground state.", "At its size, the gap in r²SCAN is typically 20 to 40% too narrow, by our tests, and can be under half the real one."]}, "run_times": {"this_property": ["HSE06 single point (8 atoms, 147 k-points): 34 s on 16 vCPUs (Intel Xeon).", "r²SCAN single point with independent-particle optics, 2 runs (8 atoms, 196 k-points): 13 s (1 k-point for the optics, 23 empty bands) and 3.5 min (43 empty bands) on 4 vCPUs (Intel Xeon).", "Together these used 24 vCPU-minutes."]}}